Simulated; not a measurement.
{"material": "amorphous SiO₂/largely crystalline HfO₂ with an oxide layer of 50% Ac and 50% Ge", "family": "dipole layers between amorphous silica and largely crystalline hafnia", "design": {"dopant": "Ge", "codopant": "Ac", "share": 50}, "added_cations_1e14_per_cm2": {"Ac": 3.63, "Ge": 3.63}, "method": "Learned potentials made this structure. NEP89 quenched the two films, and PET-MAD relaxed them, and then, with every mass set to 25 u, melted the middle of the stack at 5000 K, held it at 3200 K for 4.5 ps, cooled it to 1400 K in 9 ps and then to 100 K, and relaxed it. r²SCAN at 500 eV (PAW, Γ point, dipole correction) then relaxed it for up to 12 steps, towards 0.12 eV/Å. Atoms tagged 0 stayed where the potentials put them, and those tagged 2 moved as one body. The undoped stacks' and crystalline oxides' values were calculated beforehand in the DFT code, with the same PAW files. A threshold shift is the vacuum step of a blank, which is the same stack with a layer of HfO₂, less this stack's.", "check_against_measurements": "This method missed its check: for six elements, differences between mean shifts were 0.32 V off, where 0.25 was allowed and predicting no change gives 0.44. That supports a large change's direction, and not its size. The other quantities are unchecked. No measured shift was compared for Ac. No measured shift was compared for Ge.", "limits": "There is no silicon channel, gate metal or fixed charge, and the layer was put at the interface by hand. The potentials have no explicit long-range electrostatics. PET-MAD's energies favour large dipoles more than r²SCAN's do, so it probably exaggerates differences between layers. The slab's free faces can set its gap. The melt's height is fixed by an assumed volume for each oxide, which the added thickness mostly repeats.", "note": "This is one small glass. Its step scatters from glass to glass by 0.6 to 1.2 V, depending on the layer, so only the mean of many is a prediction. A state's shares are as the DFT code divides it among the atoms, and another division would give other shares.", "zero_of_the_shifts": "The blank only adds HfO₂ to HfO₂, which should shift nothing, yet its vacuum step lies 0.26 ± 0.05 V from that of the stack with no layer, for an unknown cause. So the zero of these shifts is unsure by about that much, and those from the blank were mostly more negative than the measured ones.", "threshold_shift_of_all_cells_V": {"mean": -0.442, "standard_error": 0.082, "cells": 124, "mean_from_the_stack_with_no_layer": -0.177}, "r2SCAN": {"vacuum_step_hafnia_less_silica_eV": -0.63, "slab_gap_eV": 3.786, "highest_filled_state_shares": {"O": 0.96, "Si": 0.02, "Hf": 0.01, "Ge": 0.01, "Ac": 0.01}, "lowest_empty_state_shares": {"O": 0.58, "Si": 0.04, "Hf": 0.09, "Ge": 0.26, "Ac": 0.03}, "threshold_shift_V": -0.396, "largest_force_left_eV_per_angstrom": 0.094, "dopants": {"Ac": {"effective_coordination_number": 6.27, "oxygen_bond_angstrom": 2.565, "share_of_its_oxygens_on_Si": 0.15, "share_of_its_oxygens_on_Hf": 0.8}, "Ge": {"effective_coordination_number": 4.12, "oxygen_bond_angstrom": 1.777, "share_of_its_oxygens_on_Si": 0.25, "share_of_its_oxygens_on_Hf": 0.62}}, "Si_O_Si_bridges": 45, "oxygens_on_one_Si": 6, "O_O_bonds": 0}, "structure_from_the_learned_potentials": {"cell_angstrom": [10.5, 10.5, 30.0], "elements": "O Si O Si O O O O O O Si O Si O O O O Si O Si O O O Si O O Si O O O O Si Si Si O O Si O Si O O O O O O O Si Si Si O Si O Si Si O Si O O O O Si O Si Si O O O O O O Si O O Hf O O O O O O O Hf O O Hf O O Hf Hf Hf Hf O O O O O Hf O O O O O Hf O Hf Hf Hf O Hf O Hf Hf O O O Hf O Hf Hf O O O O Hf O O O O O O Hf O O Hf O O Hf O O Hf Hf O O O O Ge O O O O O Ac O O O Ge O O Ac Ge O O Ge Ac O Ac", "tags": "1000110001011011010110111001100111110001110011100010011110000100000001001121121222111222111222112121122121211221121121122122122221122211211222111111111111111111111111", "positions_angstrom": [[1.019, 2.944, 10.83], [8.499, 0.38, 6.686], [6.005, 5.307, 8.279], [9.253, 5.872, 7.221], [7.308, 1.33, 12.697], [7.194, 3.564, 9.842], [2.183, 1.842, 8.467], [8.112, 10.235, 8.13], [0.698, 2.908, 6.547], [6.177, 8.927, 9.451], [9.8, 2.844, 7.394], [9.015, 5.276, 10.642], [0.978, 1.839, 9.589], [5.594, 0.103, 7.66], [4.819, 2.716, 12.66], [9.073, 10.271, 11.456], [1.512, 9.627, 8.136], [6.448, 8.219, 10.867], [10.091, 1.973, 8.73], [9.181, 6.785, 10.115], [4.758, 4.153, 10.433], [7.318, 10.379, 5.674], [6.886, 0.784, 10.17], [5.205, 4.178, 12.024], [6.636, 9.398, 11.997], [7.854, 5.862, 6.389], [1.434, 7.113, 6.372], [0.943, 9.183, 12.218], [2.552, 8.407, 10.125], [1.994, 0.681, 6.107], [9.397, 4.352, 7.76], [1.49, 7.95, 11.281], [0.157, 0.024, 11.734], [0.147, 2.842, 12.241], [9.606, 5.707, 14.706], [4.279, 7.932, 13.743], [5.011, 2.874, 6.471], [5.503, 6.865, 6.171], [4.252, 7.87, 6.179], [7.892, 7.508, 10.784], [2.488, 6.99, 12.141], [0.905, 0.425, 10.359], [9.069, 6.907, 8.485], [4.816, 9.271, 5.463], [0.138, 7.298, 10.649], [4.418, 5.36, 12.813], [8.041, 4.089, 11.118], [2.5, 8.381, 8.527], [2.096, 2.129, 6.863], [8.59, 2.023, 6.664], [4.083, 6.925, 12.473], [5.71, 4.23, 5.89], [5.738, 3.947, 9.155], [0.335, 4.666, 14.863], [5.173, 7.323, 11.315], [7.525, 0.214, 11.568], [0.602, 3.774, 13.492], [1.685, 7.072, 7.992], [0.053, 6.23, 6.253], [9.991, 10.393, 6.38], [1.025, 9.971, 6.606], [6.826, 4.442, 12.199], [6.66, 10.376, 8.842], [6.28, 5.552, 6.678], [3.852, 8.416, 7.646], [5.303, 1.534, 5.589], [3.381, 3.003, 6.437], [5.571, 2.79, 8.016], [1.128, 8.597, 5.777], [0.264, 1.288, 12.746], [5.718, 0.02, 6.037], [2.946, 6.941, 5.686], [5.254, 2.411, 19.726], [7.016, 8.226, 17.147], [6.407, 9.172, 22.717], [10.379, 5.147, 18.348], [9.567, 0.453, 18.907], [6.404, 3.925, 22.718], [7.914, 2.328, 20.39], [8.157, 3.599, 24.529], [8.157, 8.85, 24.53], [4.655, 5.039, 23.012], [0.708, 10.342, 20.756], [1.254, 5.321, 20.87], [9.406, 9.095, 19.863], [9.905, 9.173, 22.714], [1.163, 1.156, 24.477], [8.155, 10.288, 23.004], [9.247, 0.351, 16.95], [2.412, 1.454, 16.605], [9.829, 1.58, 20.478], [9.909, 1.198, 22.523], [4.657, 1.156, 24.476], [2.903, 3.926, 22.719], [5.036, 5.238, 20.819], [5.347, 0.131, 14.337], [4.657, 10.287, 23.005], [4.786, 10.37, 20.878], [1.154, 3.597, 24.537], [7.602, 9.964, 15.955], [6.395, 10.364, 18.406], [6.406, 6.449, 22.527], [2.905, 7.703, 24.108], [8.12, 5.101, 20.846], [2.905, 2.45, 24.104], [6.19, 0.773, 16.514], [9.906, 2.452, 24.105], [10.164, 3.773, 16.137], [4.553, 3.578, 17.961], [1.151, 8.85, 24.531], [1.156, 5.037, 23.011], [9.966, 5.89, 20.21], [10.398, 9.66, 15.699], [2.908, 1.203, 22.516], [4.321, 7.77, 20.698], [3.049, 6.196, 20.232], [4.652, 3.597, 24.532], [6.135, 7.066, 20.437], [6.385, 0.739, 20.189], [9.909, 3.922, 22.718], [8.149, 1.16, 24.474], [4.366, 1.661, 17.128], [1.162, 6.409, 24.48], [1.154, 10.289, 23.003], [0.204, 7.62, 19.697], [2.91, 6.453, 22.524], [2.904, 9.177, 22.722], [9.905, 6.448, 22.527], [8.158, 6.408, 24.482], [8.063, 7.676, 20.293], [6.602, 3.833, 20.311], [6.404, 1.199, 22.518], [4.657, 8.846, 24.53], [6.407, 7.7, 24.109], [5.044, 9.167, 16.382], [8.169, 10.364, 20.934], [9.906, 7.705, 24.106], [0.289, 2.919, 19.467], [4.974, 4.576, 16.333], [6.404, 2.451, 24.102], [8.158, 5.038, 23.009], [4.656, 6.406, 24.486], [2.026, 7.976, 15.47], [7.86, 1.84, 17.014], [2.287, 3.31, 17.461], [1.639, 9.615, 15.579], [0.425, 1.649, 17.051], [6.505, 4.276, 18.421], [9.087, 3.087, 11.835], [3.566, 5.082, 18.703], [2.207, 10.102, 17.331], [3.658, 6.585, 16.604], [1.612, 5.378, 15.541], [5.818, 7.295, 18.47], [8.902, 8.887, 17.877], [0.5, 3.47, 17.767], [8.069, 6.541, 17.0], [2.308, 0.556, 14.836], [7.512, 4.447, 16.067], [5.472, 8.843, 14.671], [6.289, 2.402, 15.089], [2.611, 7.435, 18.731], [5.873, 1.678, 13.594], [10.347, 7.098, 16.625], [6.601, 7.592, 15.145], [2.88, 9.603, 19.685]]}, "structure_after_r2SCAN": {"cell_angstrom": [10.5, 10.5, 30.0], "elements": "O Si O Si O O O O O O Si O Si O O O O Si O Si O O O Si O O Si O O O O Si Si Si O O Si O Si O O O O O O O Si Si Si O Si O Si Si O Si O O O O Si O Si Si O O O O O O Si O O Hf O O O O O O O Hf O O Hf O O Hf Hf Hf Hf O O O O O Hf O O O O O Hf O Hf Hf Hf O Hf O Hf Hf O O O Hf O Hf Hf O O O O Hf O O O O O O Hf O O Hf O O Hf O O Hf Hf O O O O Ge O O O O O Ac O O O Ge O O Ac Ge O O Ge Ac O Ac", "tags": "1000110001011011010110111001100111110001110011100010011110000100000001001121121222111222111222112121122121211221121121122122122221122211211222111111111111111111111111", "positions_angstrom": [[1.016, 2.914, 10.806], [8.499, 0.38, 6.686], [6.005, 5.307, 8.279], [9.253, 5.872, 7.221], [7.296, 1.268, 12.697], [7.183, 3.544, 9.823], [2.183, 1.842, 8.467], [8.112, 10.235, 8.13], [0.698, 2.908, 6.547], [6.189, 8.911, 9.416], [9.8, 2.844, 7.394], [9.012, 5.239, 10.624], [0.976, 1.812, 9.584], [5.594, 0.103, 7.66], [4.783, 2.642, 12.473], [9.047, 10.207, 11.4], [1.512, 9.627, 8.136], [6.422, 8.176, 10.828], [10.091, 1.973, 8.73], [9.163, 6.755, 10.116], [4.722, 4.18, 10.377], [7.318, 10.379, 5.674], [6.86, 0.771, 10.174], [5.169, 4.139, 11.964], [6.615, 9.346, 11.96], [7.854, 5.862, 6.389], [1.434, 7.113, 6.372], [0.922, 9.149, 12.191], [2.536, 8.408, 10.12], [1.994, 0.681, 6.107], [9.397, 4.352, 7.76], [1.47, 7.914, 11.264], [0.125, -0.021, 11.694], [0.118, 2.799, 12.194], [9.492, 5.727, 14.404], [4.24, 7.899, 13.63], [5.011, 2.874, 6.471], [5.503, 6.865, 6.171], [4.252, 7.87, 6.179], [7.856, 7.448, 10.761], [2.456, 6.907, 12.065], [0.882, 0.389, 10.327], [9.069, 6.907, 8.485], [4.816, 9.271, 5.463], [0.118, 7.278, 10.624], [4.387, 5.314, 12.751], [8.024, 4.064, 11.104], [2.5, 8.381, 8.527], [2.096, 2.129, 6.863], [8.59, 2.023, 6.664], [4.054, 6.872, 12.398], [5.71, 4.23, 5.89], [5.738, 3.947, 9.155], [0.219, 4.725, 14.689], [5.142, 7.268, 11.231], [7.51, 0.166, 11.559], [0.582, 3.737, 13.414], [1.685, 7.072, 7.992], [0.053, 6.23, 6.253], [9.991, 10.393, 6.38], [1.025, 9.971, 6.606], [6.79, 4.408, 12.162], [6.66, 10.376, 8.842], [6.28, 5.552, 6.678], [3.852, 8.416, 7.646], [5.303, 1.534, 5.589], [3.381, 3.003, 6.437], [5.571, 2.79, 8.016], [1.128, 8.597, 5.777], [0.203, 1.246, 12.693], [5.718, 0.02, 6.037], [2.946, 6.941, 5.686], [5.138, 2.513, 19.54], [6.967, 8.209, 16.989], [6.287, 9.24, 22.499], [10.368, 5.238, 18.19], [9.468, 0.534, 18.671], [6.285, 3.993, 22.5], [7.791, 2.436, 20.18], [8.038, 3.667, 24.311], [8.037, 8.918, 24.312], [4.535, 5.107, 22.794], [0.569, 10.433, 20.564], [1.139, 5.378, 20.675], [9.286, 9.187, 19.641], [9.786, 9.241, 22.496], [1.044, 1.224, 24.259], [8.036, 10.356, 22.786], [9.143, 0.41, 16.715], [2.288, 1.511, 16.356], [9.684, 1.651, 20.259], [9.789, 1.266, 22.305], [4.538, 1.224, 24.258], [2.783, 3.994, 22.501], [4.936, 5.332, 20.595], [5.181, 0.072, 14.109], [4.538, 10.355, 22.787], [4.678, 10.436, 20.682], [1.034, 3.665, 24.319], [7.46, 9.982, 15.763], [6.316, 10.437, 18.268], [6.286, 6.517, 22.309], [2.786, 7.771, 23.89], [8.008, 5.212, 20.618], [2.786, 2.518, 23.886], [6.067, 0.779, 16.398], [9.787, 2.52, 23.887], [10.007, 3.916, 15.994], [4.419, 3.626, 17.71], [1.032, 8.918, 24.313], [1.036, 5.105, 22.793], [9.873, 5.983, 20.003], [10.279, 9.731, 15.422], [2.789, 1.271, 22.298], [4.163, 7.85, 20.487], [2.923, 6.25, 19.996], [4.532, 3.665, 24.314], [5.986, 7.187, 20.251], [6.255, 0.863, 20.022], [9.789, 3.99, 22.5], [8.029, 1.228, 24.256], [4.225, 1.674, 16.96], [1.042, 6.477, 24.262], [1.035, 10.357, 22.785], [0.105, 7.731, 19.56], [2.791, 6.521, 22.306], [2.785, 9.245, 22.504], [9.786, 6.516, 22.309], [8.038, 6.476, 24.264], [7.908, 7.82, 20.064], [6.501, 3.957, 20.019], [6.284, 1.267, 22.3], [4.538, 8.914, 24.312], [6.287, 7.768, 23.891], [4.966, 9.157, 16.223], [8.069, 10.478, 20.722], [9.787, 7.773, 23.888], [0.165, 2.957, 19.234], [4.824, 4.623, 16.101], [6.284, 2.519, 23.884], [8.038, 5.106, 22.791], [4.536, 6.474, 24.268], [1.924, 8.056, 15.204], [7.747, 1.864, 16.791], [2.176, 3.351, 17.249], [1.519, 9.685, 15.32], [0.291, 1.739, 16.767], [6.404, 4.29, 18.128], [9.056, 3.036, 11.789], [3.463, 5.119, 18.504], [2.043, 10.182, 17.088], [3.578, 6.685, 16.421], [1.484, 5.452, 15.357], [5.708, 7.313, 18.279], [8.838, 8.944, 17.645], [0.4, 3.546, 17.56], [8.009, 6.549, 16.863], [2.222, 0.616, 14.585], [7.4, 4.498, 15.784], [5.441, 8.843, 14.532], [6.075, 2.388, 14.958], [2.468, 7.485, 18.51], [5.778, 1.609, 13.474], [10.29, 7.148, 16.415], [6.547, 7.57, 14.986], [2.719, 9.687, 19.497]]}, "run_times": ["melt and quench of 2 cells with the learned potential PET-MAD, 64 runs (166 atoms): 2,563 to 6,130 s each on 4 vCPUs (AMD EPYC, Intel Xeon).", "r²SCAN relaxation, 128 runs (166 atoms): 280 to 3,673 s each on 16 vCPUs (AMD EPYC, Intel Xeon).", "HSE06 single point, 4 runs (166 atoms): 729 to 1,142 s each on 16 vCPUs (AMD EPYC)."]}